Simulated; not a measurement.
{"material": "amorphous SiO₂/largely crystalline HfO₂ with an oxide layer of 75% Zr and 25% Y", "family": "dipole layers between amorphous silica and largely crystalline hafnia", "design": {"dopant": "Y", "codopant": "Zr", "share": 75}, "added_cations_1e14_per_cm2": {"Y": 1.81, "Zr": 5.44}, "method": "Learned potentials made this structure. NEP89 quenched the two films, and PET-MAD relaxed them, and then, with every mass set to 25 u, melted the middle of the stack at 5000 K, held it at 3200 K for 4.5 ps, cooled it to 1400 K in 9 ps and then to 100 K, and relaxed it. r²SCAN at 500 eV (PAW, Γ point, dipole correction) then relaxed it for up to 12 steps, towards 0.12 eV/Å. Atoms tagged 0 stayed where the potentials put them, and those tagged 2 moved as one body. The undoped stacks' and crystalline oxides' values were calculated beforehand in the DFT code, with the same PAW files. A threshold shift is the vacuum step of a blank, which is the same stack with a layer of HfO₂, less this stack's.", "check_against_measurements": "This method missed its check: for six elements, differences between mean shifts were 0.32 V off, where 0.25 was allowed and predicting no change gives 0.44. That supports a large change's direction, and not its size. The other quantities are unchecked. Measured with Y alone, in other stacks: −0.14 V for 0.1 nm of its oxide, and −0.22 V for 0.7 nm (Zheng et al., IEEE Transactions on Electron Devices, 2022). No measured shift was compared for Zr.", "limits": "There is no silicon channel, gate metal or fixed charge, and the layer was put at the interface by hand. The potentials have no explicit long-range electrostatics. PET-MAD's energies favour large dipoles more than r²SCAN's do, so it probably exaggerates differences between layers. The slab's free faces can set its gap. The melt's height is fixed by an assumed volume for each oxide, which the added thickness mostly repeats.", "note": "This is one small glass. Its step scatters from glass to glass by 0.6 to 1.2 V, depending on the layer, so only the mean of many is a prediction. A state's shares are as the DFT code divides it among the atoms, and another division would give other shares.", "zero_of_the_shifts": "The blank only adds HfO₂ to HfO₂, which should shift nothing, yet its vacuum step lies 0.26 ± 0.05 V from that of the stack with no layer, for an unknown cause. So the zero of these shifts is unsure by about that much, and those from the blank were mostly more negative than the measured ones. This layer's mean shift is negative from the blank and positive from the stack with no layer, so the calculation doesn't show which way it moves a threshold.", "threshold_shift_of_all_cells_V": {"mean": -0.12, "standard_error": 0.061, "cells": 127, "mean_from_the_stack_with_no_layer": 0.141}, "r2SCAN": {"vacuum_step_hafnia_less_silica_eV": -1.263, "slab_gap_eV": 3.659, "highest_filled_state_shares": {"Si": 0.0, "O": 0.94, "Hf": 0.05, "Zr": 0.01, "Y": 0.0}, "lowest_empty_state_shares": {"Si": 0.01, "O": 0.35, "Hf": 0.18, "Zr": 0.46, "Y": 0.0}, "threshold_shift_V": -0.829, "largest_force_left_eV_per_angstrom": 1.354, "dopants": {"Y": {"effective_coordination_number": 5.32, "oxygen_bond_angstrom": 2.238, "share_of_its_oxygens_on_Si": 0.6, "share_of_its_oxygens_on_Hf": 0.5}, "Zr": {"effective_coordination_number": 5.25, "oxygen_bond_angstrom": 2.076, "share_of_its_oxygens_on_Si": 0.33, "share_of_its_oxygens_on_Hf": 0.67}}, "Si_O_Si_bridges": 41, "oxygens_on_one_Si": 14, "O_O_bonds": 0}, "structure_from_the_learned_potentials": {"cell_angstrom": [10.5, 10.5, 29.0], "elements": "Si O Si Si Si O O O O Si O O Si O O O O O Si O O Si O O Si Si O Si O Si O O O O Si O O Si O Si O O O Si Si O Si Si Si O Si O O O Si O O O O O O O O Si O O O O O Si O O O Hf Hf Hf Hf Hf Hf O Hf O Hf O O O O O Hf Hf O O O O Hf O O O Hf O O O O O Hf O O O O Hf Hf Hf Hf O O O O O O O O Hf O Hf O O O Hf O O O O Hf O O O O Hf O Hf O O Hf O O O Zr Zr Zr O O O O O O O Zr Zr O Zr O O Y Y O O O", "tags": "11110110001110111110001100100110001001000111100100111100011001000011011112122121111121212221122221111212121121221211221111211221112211222222122211111111111111111111111", "positions_angstrom": [[8.927, 8.698, 11.86], [7.541, 1.548, 14.959], [6.198, 9.375, 10.961], [2.242, 7.164, 9.445], [8.864, 7.868, 6.328], [7.595, 2.417, 11.866], [1.977, 8.685, 15.21], [5.533, 2.681, 6.665], [7.373, 4.471, 6.026], [2.384, 2.802, 8.881], [3.334, 10.186, 10.168], [9.166, 3.826, 10.242], [4.997, 5.249, 11.854], [10.433, 10.126, 8.556], [6.192, 6.116, 12.515], [8.813, 1.239, 9.786], [9.068, 8.121, 10.334], [3.644, 2.06, 9.64], [7.907, 7.541, 9.369], [9.747, 3.645, 5.377], [7.304, 3.575, 8.47], [9.928, 2.061, 5.757], [7.463, 9.482, 11.947], [10.094, 9.7, 12.203], [4.35, 5.27, 8.785], [6.373, 3.944, 7.176], [2.389, 8.054, 10.796], [0.784, 9.171, 7.544], [3.167, 4.187, 8.666], [1.906, 5.806, 11.833], [1.514, 5.912, 10.224], [6.188, 0.344, 5.647], [8.029, 0.079, 7.492], [1.421, 7.861, 8.23], [1.143, 2.823, 11.527], [2.064, 2.247, 7.418], [4.922, 0.519, 7.999], [2.654, 6.139, 17.034], [10.311, 8.581, 6.407], [8.949, 4.845, 6.158], [3.718, 6.763, 8.865], [2.706, 9.58, 12.873], [6.69, 4.263, 17.746], [8.475, 4.578, 9.004], [4.451, 0.682, 9.535], [1.906, 10.106, 6.861], [2.13, 1.106, 6.284], [8.862, 2.383, 10.917], [5.07, 1.144, 6.499], [5.334, 5.141, 7.517], [3.094, 9.639, 14.516], [4.888, 8.789, 11.73], [5.791, 0.361, 10.406], [7.832, 5.94, 9.567], [7.746, 10.481, 5.886], [3.649, 1.097, 5.701], [9.071, 6.394, 5.653], [5.122, 5.026, 10.226], [1.078, 6.586, 17.326], [9.815, 1.931, 7.386], [0.899, 1.515, 5.286], [8.664, 6.256, 17.866], [9.45, 4.824, 7.715], [9.256, 0.728, 8.325], [8.181, 7.773, 7.813], [7.981, 8.925, 5.447], [3.511, 5.893, 12.082], [4.99, 3.835, 12.707], [8.751, 1.072, 5.169], [3.348, 9.165, 11.425], [6.54, 8.321, 9.766], [1.162, 2.809, 9.912], [10.327, 8.247, 18.887], [6.972, 9.119, 23.402], [5.897, 0.317, 15.474], [8.722, 6.535, 22.303], [5.22, 1.283, 22.3], [3.645, 7.732, 19.564], [5.22, 6.533, 22.304], [7.512, 8.751, 18.826], [7.146, 5.07, 19.684], [3.326, 5.067, 17.998], [8.805, 1.1, 16.663], [4.618, 9.384, 14.868], [1.719, 10.414, 23.771], [1.54, 1.025, 20.232], [10.475, 5.126, 21.823], [3.276, 7.605, 17.552], [10.471, 9.122, 23.402], [1.72, 6.533, 22.307], [10.468, 10.376, 21.818], [2.412, 0.076, 17.489], [1.633, 3.601, 20.41], [3.469, 10.371, 21.816], [10.471, 3.87, 23.404], [6.972, 2.396, 22.012], [1.718, 2.72, 23.828], [7.366, 7.109, 15.73], [8.478, 8.244, 17.147], [9.853, 10.042, 17.577], [8.431, 3.63, 19.933], [8.722, 7.971, 23.83], [5.173, 1.555, 13.963], [5.22, 10.412, 23.773], [6.901, 10.346, 19.678], [10.472, 7.652, 22.012], [7.26, 1.232, 18.199], [4.775, 9.376, 19.405], [8.719, 10.412, 23.777], [3.346, 0.419, 19.416], [8.722, 1.284, 22.302], [3.471, 9.119, 23.401], [0.035, 10.274, 19.604], [1.721, 7.973, 23.831], [5.302, 1.185, 20.084], [2.559, 0.677, 14.797], [6.973, 10.369, 21.817], [3.47, 7.646, 22.015], [2.055, 9.17, 19.466], [1.934, 6.452, 20.123], [8.866, 7.497, 12.928], [3.34, 4.271, 19.831], [10.47, 2.404, 22.009], [10.369, 3.046, 19.7], [9.052, 3.059, 16.643], [6.972, 7.646, 22.013], [8.718, 5.162, 23.774], [1.535, 1.663, 16.585], [8.829, 0.702, 20.195], [5.004, 1.403, 16.782], [5.221, 2.72, 23.826], [3.467, 5.119, 21.821], [10.455, 6.281, 19.322], [5.123, 6.513, 20.154], [6.968, 5.12, 21.819], [3.47, 2.397, 22.013], [5.219, 5.161, 23.776], [3.469, 3.868, 23.404], [8.722, 2.72, 23.83], [1.718, 1.285, 22.299], [2.537, 5.916, 15.445], [5.221, 7.971, 23.827], [6.971, 3.868, 23.402], [1.721, 5.163, 23.783], [8.675, 6.367, 20.295], [10.185, 8.162, 15.937], [7.626, 6.373, 13.959], [8.316, 4.792, 16.502], [5.639, 2.544, 18.356], [2.082, 1.8, 12.329], [1.136, 6.686, 12.919], [9.537, 5.608, 14.915], [0.081, 4.519, 18.48], [5.382, 3.889, 19.922], [1.52, 4.234, 12.202], [2.296, 3.156, 15.687], [6.704, 2.796, 13.575], [0.71, 6.72, 14.867], [10.5, 1.058, 15.414], [1.263, 8.75, 17.29], [3.506, 2.406, 18.748], [7.538, 9.864, 16.221], [3.337, 2.753, 13.902], [0.66, 0.447, 13.415], [7.208, 4.43, 14.637], [0.149, 1.691, 18.217], [10.168, 2.208, 11.936]]}, "structure_after_r2SCAN": {"cell_angstrom": [10.5, 10.5, 29.0], "elements": "Si O Si Si Si O O O O Si O O Si O O O O O Si O O Si O O Si Si O Si O Si O O O O Si O O Si O Si O O O Si Si O Si Si Si O Si O O O Si O O O O O O O O Si O O O O O Si O O O Hf Hf Hf Hf Hf Hf O Hf O Hf O O O O O Hf Hf O O O O Hf O O O Hf O O O O O Hf O O O O Hf Hf Hf Hf O O O O O O O O Hf O Hf O O O Hf O O O O Hf O O O O Hf O Hf O O Hf O O O Zr Zr Zr O O O O O O O Zr Zr O Zr O O Y Y O O O", "tags": "11110110001110111110001100100110001001000111100100111100011001000011011112122121111121212221122221111212121121221211221111211221112211222222122211111111111111111111111", "positions_angstrom": [[8.875, 8.623, 11.884], [7.283, 1.489, 14.798], [6.15, 9.329, 10.962], [2.236, 7.159, 9.426], [8.864, 7.868, 6.328], [7.521, 2.438, 11.706], [1.682, 8.51, 15.074], [5.533, 2.681, 6.665], [7.373, 4.471, 6.026], [2.384, 2.802, 8.881], [3.306, 10.198, 10.186], [9.196, 3.829, 10.216], [4.789, 5.115, 11.799], [10.433, 10.126, 8.556], [5.98, 6.023, 12.38], [8.795, 1.225, 9.768], [9.027, 8.074, 10.349], [3.66, 2.064, 9.625], [7.876, 7.527, 9.361], [9.747, 3.645, 5.377], [7.304, 3.575, 8.47], [9.928, 2.061, 5.757], [7.414, 9.407, 11.951], [10.039, 9.62, 12.234], [4.35, 5.27, 8.785], [6.373, 3.944, 7.176], [2.366, 8.045, 10.77], [0.784, 9.171, 7.544], [3.167, 4.187, 8.666], [1.736, 5.78, 11.731], [1.441, 5.909, 10.111], [6.188, 0.344, 5.647], [8.029, 0.079, 7.492], [1.421, 7.861, 8.23], [1.107, 2.798, 11.541], [2.064, 2.247, 7.418], [4.922, 0.519, 7.999], [2.202, 5.792, 16.718], [10.311, 8.581, 6.407], [8.949, 4.845, 6.158], [3.718, 6.763, 8.865], [2.638, 9.555, 12.874], [6.092, 4.07, 17.524], [8.473, 4.579, 8.997], [4.44, 0.671, 9.538], [1.906, 10.106, 6.861], [2.13, 1.106, 6.284], [8.857, 2.388, 10.868], [5.07, 1.144, 6.499], [5.334, 5.141, 7.517], [2.842, 9.518, 14.544], [4.837, 8.76, 11.732], [5.775, 0.323, 10.405], [7.792, 5.924, 9.547], [7.746, 10.481, 5.886], [3.649, 1.097, 5.701], [9.071, 6.394, 5.653], [5.074, 4.92, 10.202], [0.641, 6.28, 17.021], [9.815, 1.931, 7.386], [0.899, 1.515, 5.286], [8.379, 6.018, 17.459], [9.45, 4.824, 7.715], [9.256, 0.728, 8.325], [8.181, 7.773, 7.813], [7.981, 8.925, 5.447], [3.34, 5.815, 11.99], [4.731, 3.701, 12.643], [8.751, 1.072, 5.169], [3.3, 9.158, 11.436], [6.499, 8.288, 9.753], [1.176, 2.74, 9.921], [9.86, 7.966, 18.709], [6.345, 8.687, 23.122], [5.629, 0.36, 15.418], [8.095, 6.103, 22.023], [4.592, 0.851, 22.02], [3.136, 7.319, 19.281], [4.592, 6.1, 22.024], [6.989, 8.484, 18.421], [6.433, 4.706, 19.467], [2.82, 4.678, 17.678], [8.558, 0.877, 16.381], [4.335, 9.353, 15.09], [1.091, 9.982, 23.491], [0.967, 0.53, 19.983], [9.848, 4.694, 21.544], [2.862, 7.226, 17.288], [9.844, 8.69, 23.123], [1.092, 6.101, 22.027], [9.84, 9.944, 21.539], [2.003, -0.314, 17.314], [1.05, 3.051, 20.288], [2.841, 9.939, 21.536], [9.844, 3.437, 23.125], [6.344, 1.964, 21.733], [1.091, 2.288, 23.548], [6.939, 6.873, 15.464], [8.036, 8.046, 16.774], [9.386, 9.735, 17.336], [7.785, 3.274, 19.645], [8.095, 7.538, 23.55], [5.03, 1.17, 13.607], [4.592, 9.98, 23.493], [6.211, 9.98, 19.322], [9.844, 7.22, 21.732], [6.21, 0.717, 17.586], [4.292, 8.972, 19.204], [8.091, 9.98, 23.497], [2.768, -0.022, 19.249], [8.094, 0.852, 22.022], [2.844, 8.687, 23.121], [-0.617, 9.932, 19.351], [1.093, 7.541, 23.551], [4.639, 0.868, 19.778], [2.292, 0.551, 14.851], [6.345, 9.937, 21.537], [2.842, 7.213, 21.735], [1.623, 8.69, 19.222], [1.436, 5.949, 19.822], [8.784, 7.396, 12.935], [2.549, 3.983, 19.572], [9.843, 1.972, 21.73], [9.729, 2.742, 19.482], [8.48, 2.843, 16.764], [6.344, 7.214, 21.734], [8.09, 4.73, 23.494], [1.294, 1.517, 16.635], [8.141, 0.366, 19.832], [4.445, 2.066, 15.989], [4.593, 2.288, 23.547], [2.84, 4.687, 21.541], [9.809, 5.992, 18.974], [4.624, 6.114, 19.899], [6.341, 4.688, 21.539], [2.842, 1.964, 21.733], [4.591, 4.729, 23.497], [2.842, 3.436, 23.124], [8.095, 2.288, 23.55], [1.09, 0.853, 22.019], [2.134, 5.663, 15.12], [4.594, 7.539, 23.547], [6.344, 3.436, 23.122], [1.093, 4.731, 23.504], [8.025, 5.978, 19.967], [9.82, 7.933, 15.694], [7.418, 6.183, 13.739], [7.756, 4.514, 16.262], [4.893, 2.341, 17.975], [2.061, 1.855, 12.408], [0.919, 6.726, 12.713], [9.173, 5.309, 14.686], [-0.226, 4.192, 18.367], [4.605, 3.542, 19.608], [1.241, 4.273, 12.131], [1.665, 3.01, 15.536], [6.436, 2.578, 13.306], [0.288, 6.503, 14.591], [10.193, 0.913, 15.331], [0.872, 8.434, 17.066], [2.754, 1.966, 18.289], [7.304, 9.685, 15.778], [3.279, 2.595, 14.184], [0.531, 0.492, 13.365], [6.823, 4.233, 14.415], [-0.359, 1.375, 18.041], [10.123, 2.14, 11.898]]}, "run_times": ["melt and quench of 2 cells with the learned potential PET-MAD, 64 runs (167 atoms): 2,131 to 6,857 s each on 4 vCPUs (AMD EPYC, Intel Xeon).", "r²SCAN relaxation, 127 runs (167 atoms): 118 to 1,053 s each on 16 vCPUs (AMD EPYC, Intel Xeon).", "HSE06 single point, 4 runs (167 atoms): 379 to 1,100 s each on 16 vCPUs (AMD EPYC)."]}